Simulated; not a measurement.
{"step": "Ta(NH)Br2* + H* → Ta(NH)Br* + HBr*", "face": "ε-TaN(10-11)", "about": "Part of a network of reactions for the thermal atomic layer deposition of TaN on itself. The slab was cut from the crystal at rev-vdW-DF2's lattice (a = 5.210, c = 2.913 Å), and is 9.2 Å thick, with its lowest 58% of atoms held and N outermost. In rev-vdW-DF2 it had the lowest surface energy of 12 endings with the film's own formula, of 4 low-index faces that aren't polar, each in its smallest cell. In rev-vdW-DF2's tests of this slab with Cl, CO and an adatom, a finer k-mesh than the energies' moved an energy of adsorption by up to 0.02 eV (0.7%), a wider cell (where the site was the same) by 0.006 eV (0.3%), and more held layers by 0.03 eV (1.1%), where the percentages are of those energies' mean size. Vibrations are taken on a rigid slab, so by the reduced mass the stretch of a bond to one of its N, other than H's, can be a quarter or more too low. The film is taken to be this form of the crystal, though it may grow in another, or be amorphous.", "method": "Plane-wave PAW DFT in our DFT code. rev-vdW-DF2 made the structures and vibrations, from starts that learned potentials proposed, and r²SCAN+rVV10, optB88-vdW and RPBE are single points on those structures. optB88-vdW is close kin to rev-vdW-DF2, so their agreement shows little, and RPBE has no dispersion, so it binds large fragments too weakly. A star marks what is adsorbed. Each fragment is alone in its cell on a clean face, where a film that grows is crowded and rough. Energies are electronic, with no zero-point energy unless they say so. The slab is Ta48N48, with its lowest 56 atoms held, in a cell of 1.12 nm² by 25 Å, with a dipole correction. Its k-mesh is 2×2 shifted for structures and 3×3 shifted for energies, which are extrapolated from a Gaussian smearing of 0.2 eV. Each energy had a search for lower electronic states. rev-vdW-DF2's also tested for a magnet, and the other methods have spin only where it found one. Wavenumbers are with the slab held still, so by the reduced mass the stretch of a bond to one of its atoms is too low, by up to about half where that atom is much the lighter. Reactants and products are each at their lowest found, and apart, from runs that aren't among those timed here. Atoms count as bonded within 1.22 times the sum of their covalent radii plus 0.1 Å, and hollows of different stacking aren't told apart.", "search": "The learned potential PET-MAD began 36 scans and 80 guesses with the bonds half made, and refined the lowest. DFT tried 1 of the lowest paths, and a lower one may exist. Moves between sites and conformers are taken to be faster than the step. One calculator jumped between all these structures, which is the likely cause of any warning on its trajectory's energy.", "known_errors": ["Against 15 barriers of small molecules on Ru, Rh, Ir and NiAl, derived from measurements (three are those of functionals that match molecular beams, one of them RPBE), the mean absolute error was 0.41 eV (46% of the mean size) in rev-vdW-DF2, 0.50 (55%) in r²SCAN+rVV10, 0.35 (39%) in optB88-vdW and 0.16 (18%) in RPBE. On average rev-vdW-DF2 put the 7 from the gas 0.56 eV (77%) too low, the 5 splittings on the surface 0.29 eV (31%) too low and the 3 recombinations 0.28 eV (22%) too high. In rev-vdW-DF2, 29 differences between them of over 0.2 eV (0.87 on average) were 58% off, and 86% had the right sign. So rev-vdW-DF2 missed our pass mark (0.2 eV and 25%, with differences under 50% off and 85% right in sign). RPBE met it. Trends between faces are barely tested. No measured case had a halogen, a precursor or a large ligand, or was on Mo or a silicide.", "In all 26 whole reactions that were checked against tabulated enthalpies (of metal halides, carbonyls and RuO₄), all four methods put the way from the gaseous precursor to the film too far uphill, by a mean 1.6 to 1.9 eV a molecule (47% to 57% of the mean size). Their spread doesn't show this error, and how it's shared among the steps is unknown.", "A random 162 steps were searched again on PET-MAD alone, about three times as hard and from another seed. In rev-vdW-DF2 its top was over 0.1 eV lower (about 14% of a typical barrier) in 24, and that much higher in 11. Only 10 of the lower ones were converged saddles that lead to the products, and those were at most 0.5 eV lower.", "As a test of the program alone, VASP made r²SCAN+rVV10 single points on the same structures for 1099 steps of smaller fragments without spin. Its barriers differed from our DFT code's by a mean 0.004 eV (0.6% of their mean size), and by at most 0.03."], "outcome": "On the lowest proposed path DFT couldn't converge this step's saddle, so the barrier is only an estimate, which may be too high or too low. The top is no stationary point: DFT relaxed it with its reacting coordinates held where PET-MAD's path was highest, and with springs on any other bond within the adsorbate that was about to part. ", "reaction_energy_eV": {"rev-vdW-DF2": 2.58, "r²SCAN+rVV10": 2.76, "optB88-vdW": 2.61, "RPBE": 2.37, "range": "0.39 eV, 15% of their mean size (0.18 eV without RPBE)", "signs": "agree"}, "in_rev-vdW-DF2": {"apart": {"Ta(NH)Br2*": "Ta to 1 N and 4 Ta; Br to 1 Ta; N to 2 Ta", "H*": "H to 2 Ta", "Ta(NH)Br*": "Ta to 1 N and 4 Ta; N to 2 Ta", "HBr*": "Br to 1 Ta"}, "at_the_top": {"bonds_to_the_slab_Å": {"Ta1–N(s)": [2.02], "Ta1–Ta(s)": [2.81, 2.89, 3.38, 3.51], "Br2–Ta(s)": [3.16], "N4–Ta(s)": [2.1]}, "own_bonds_Å": {"Ta1–Br3": 2.47, "Ta1–N4": 1.92, "N4–H5": 1.02, "Br2–H6": 1.42}, "bader_charge_e": -0.11, "bader_charges_e": {"Ta1": 1.41, "Br2": -0.14, "Br3": -0.57, "N4": -1.36, "H5": 0.4, "H6": 0.15}, "work_function_eV": {"clean": 4.28, "with_it": 4.25}, "d_band_centre_of_the_bonded_atoms_when_clean_eV": 0.9, "largest_move_of_a_slab_atom_Å": 0.2, "wavenumbers_cm-1": "327i 67i 12 29 45 72 85 91 153 163 203 252 402 483 668 707 2526 3440"}}, "run_times": ["a search for a fragment's poses with the learned potential PET-MAD (101 atoms): 458 s on 16 vCPUs (AMD EPYC).", "a search for a step's saddles with the learned potential PET-MAD (102 atoms): 1,179 s on 16 vCPUs (AMD EPYC).", "rev-vdW-DF2 search for a saddle and its ends in our DFT code, with the learned potential PET-MAD choosing the steps (102 atoms): 3,947 s on 16 vCPUs (AMD EPYC).", "rev-vdW-DF2 relaxation of a slab in our DFT code (96 atoms): 72 s on 16 vCPUs (AMD EPYC).", "rev-vdW-DF2 single point on a slab in our DFT code, with a search for lower electronic states, 3 runs (96 to 102 atoms): 51 to 1,028 s each on 16 vCPUs (AMD EPYC, Intel Xeon).", "r²SCAN+rVV10 single point on a slab in our DFT code, with a search for lower electronic states, 2 runs (96 to 102 atoms): 514 to 820 s each on 16 vCPUs (Intel Xeon).", "optB88-vdW single point on a slab in our DFT code, with a search for lower electronic states, 2 runs (96 to 102 atoms): 78 to 92 s each on 16 vCPUs (AMD EPYC).", "RPBE single point on a slab in our DFT code, with a search for lower electronic states, 2 runs (96 to 102 atoms): 84 to 153 s each on 16 vCPUs (AMD EPYC, Intel Xeon).", "rev-vdW-DF2 force constants of an adsorbate by finite differences in our DFT code (102 atoms): 3,274 s on 16 vCPUs (Intel Xeon)."]}